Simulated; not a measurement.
{"formula": "Sc2Mg3Zr", "space_group": "P4/mmm", "property": "Bader charges", "method": {"name": "r²SCAN, with Bader's analysis of the density", "program": "our DFT code", "known_error": "In our tests on over 100 crystals, our DFT code's and VASP's mean charges of an element differed by 0.01 e in the median, and by about 0.3 e at most, in perchlorates, where our DFT code's match a calculation with all the electrons."}, "notes": ["Sites are numbered by element in the order of the structure's list, and are given only where an element's atoms differ by 0.05 e or more.", "A Bader charge is not an oxidation state: in a salt it's usually smaller, and in an alloy it also counts how the atoms share the space.", "Our own script averages the atoms' charges, and gives any maximum of the density on a bond between two like atoms of a non-metal or metalloid to those atoms.", "Electrons between the atoms, as in an electride, count as an atom's unless the density has a maximum there."], "caution": "The crystal's structure or ground state is in some doubt; see the notes after the results.", "values": {"mean_charges_e": {"Sc": 0.95, "Mg": 0.15, "Zr": -2.34}, "charges_of_unlike_sites_e": {"Mg1": -1.0, "Mg2": 0.72}, "mean_basin_volumes_Å3": {"Sc": 17.8, "Mg": 18.4, "Zr": 45.8}}, "structure": {"cell": {"a": 3.531, "c": 10.948}, "sites": [["Sc", "2g", 0, 0, 0.1736], ["Mg", "1c", 0.5, 0.5, 0], ["Mg", "2h", 0.5, 0.5, 0.3373], ["Zr", "1b", 0, 0, 0.5]], "relaxed_in": "r²SCAN", "starting_structure": "a calculated one from the Alexandria database"}, "ground_state": {"method": "r²SCAN", "program": "our DFT code", "energy_above_hull_meV_per_atom": 54, "magnetic_order": "ferromagnetic", "kind_of_order_is_decided_in_this_method": false}, "notes_on_the_results": {"notes": ["The remaining notes are on the crystal's structure and ground state.", "The magnetic order is undecided, since the lowest states are too close to rank with confidence. DFT often gives a metal weak moments that the real one lacks, so this one's may not be real."]}, "run_times": {"this_property": ["Our DFT code, r²SCAN single point with Bader charges (6 atoms, 600 k-points, spin-polarised): 31 s on 4 vCPUs (AMD EPYC)."]}}